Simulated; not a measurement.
{"formula": "BiSe2", "space_group": "C2/m", "property": "core-level binding energy in X-ray photoemission", "of": {"line": "Se 3d5/2"}, "method": {"name": "HSE06 without the valence electrons' spin–orbit coupling, with a core electron taken out of one atom in a supercell of 36 atoms, and the valence electrons relaxed (ΔSCF)", "program": "dft", "known_error": "In our tests without moments, this calculation in HSE06 put 15 measured lines of elements past Ti too low by 0.4 to 2.8 eV, so only differences between one element's crystals should be set against measurements."}, "notes": ["The hole leaves the supercell charged. The DFT code adds 0.14 eV for its periodic images, with the electrons' permittivity of 10.7 to 17.3 that it gives in r²SCAN.", "Counted from the valence band's top, an energy tells as much of that top as of the atom's charge, and a spectrum that is counted from the Fermi level would lie higher.", "The sites of Se are numbered as the structure lists them, and a value without a site is the mean over its atoms.", "The energies are the calculation's own, with no measured line to set their scale. In the supercell, the DFT code's search for a lower state of the electrons was off. Satellites, vibrations and surfaces are left out.", "The remaining notes are on the crystal's structure and ground state.", "The ground state's two gaps alone don't show whether spin–orbit coupling has inverted the bands.", "Without spin–orbit coupling, the gap in r²SCAN+rVV10 of a compound of Pb, Bi or Po can be far wider than the real one, as it is in PbTe and Bi₂Te₃.", "With spin–orbit coupling a gap in r²SCAN+rVV10 is usually too narrow, unless the bands are inverted, so it needn't be nearer the real one than the gap without."], "structure": {"cell": {"a": 16.75, "b": 4.163, "c": 12.068, "beta": 127.48}, "sites": [["Bi", "4i", 0.1102, 0, 0.3941], ["Bi", "4i", 0.1988, 0, 0.0945], ["Se", "4i", 0.1551, 0, 0.8367], ["Se", "4i", 0.2895, 0, 0.6558], ["Se", "4i", 0.4152, 0, 0.4567], ["Se", "4i", 0.4635, 0, 0.0591]], "relaxed_in": "r²SCAN+rVV10", "starting_structure": "a calculated one from the Materials Project"}, "values": {"binding_energy_from_the_valence_band_top_eV": 52.82, "binding_energy_from_the_valence_band_top_by_site_eV": {"Se1": 52.5, "Se2": 52.52, "Se3": 53.2, "Se4": 53.07}, "counted_from": "the valence band's top"}, "ground_state": {"method": "r²SCAN+rVV10", "program": "dft", "energy_above_hull_meV_per_atom": 15, "magnetic_order": "none"}, "notes_on_the_results": {"notes": ["The same calculation in plain r²SCAN gives a mean of 53.99 eV. Part of that difference is the core's own, and alike in all of the element's crystals.", "The energies include +0.22 eV, by which a finer search of the k-points moves their zero in the ground state's own functional."]}, "run_times": {"this_property": ["HSE06 single point (12 atoms, 24 k-points): 69 s on 16 vCPUs (AMD EPYC).", "r²SCAN DFPT permittivity and Born charges with their ground state (12 atoms, 108 k-points, 504-point k-mesh for the field's response in a reduced basis): 18 min on 16 vCPUs (Intel Xeon).", "pydefect, image-charge correction: 2 s on 4 vCPUs (AMD EPYC).", "HSE06 ΔSCF core-level binding energy from a ground state and a spin-polarised core-hole run, 4 runs (36 atoms, 2×2×2 k-mesh): 21 to 59 min each on 32 vCPUs, summing to 2.4 h.", "r²SCAN+rVV10 single point (12 atoms, 24 k-points): 16 s on 4 vCPUs (Intel Xeon).", "r²SCAN single point (12 atoms, 24 k-points): 6 s on 4 vCPUs (AMD EPYC).", "r²SCAN ΔSCF core-level binding energy from a ground state and a spin-polarised core-hole run, 4 runs (36 atoms, 2×2×2 k-mesh): 69 s to 1.9 min each on 16 vCPUs, summing to 6.6 min.", "Together these used 85 vCPU-hours."]}}